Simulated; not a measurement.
{"formula": "Ta6Cr5Ru", "space_group": "Immm", "property": "electric field gradients and quadrupole couplings", "method": {"name": "r²SCAN", "program": "dft", "known_error": "In our tests on 74 crystals, none a known magnet or with a U, 83 quadrupole couplings lay typically 10% from the measured ones, but small ones can be far off, and in four salts with nearly degenerate d orbitals Fe's Mössbauer splittings were mostly 1.6 to 3 times too large."}, "notes": ["The gradients are for atoms at rest. Vzz is the tensor's principal value of largest size. A coupling is the size of eQVzz/h, for the isotope's tabulated quadrupole moment Q (Stone, IAEA, INDC(NDS)-0833, 2021). A site's number counts its element's sites in the structure's order.", "Spin–orbit coupling is left out, which can move the gradients at and beside Ta. In our tests it moved some heavy elements' by next to nothing, and Bi's in Bi₂Se₃ by over half.", "The gradients are those of the magnetic state, whose order, uneven filling of the orbitals or slight distortion can give a site a gradient or an asymmetry that the structure's symmetry forbids. Where it makes a site's atoms differ, the largest is given. An NQR line leaves out the hyperfine field of that order, which would split it.", "The remaining notes are on the crystal's structure and ground state.", "r²SCAN puts the magnetic metals Cr, Fe and Co too low in energy beside many of their compounds, so one that has been made can seem unstable, most of all where that element is among its competing phases.", "r²SCAN can give a metal moments that are too large, or that the real one lacks, and can choose the wrong order."], "caution": "Some of these results are doubtful; see the notes after them.", "structure": {"cell": {"a": 4.396, "b": 6.213, "c": 13.135}, "sites": [["Ta", "4g", 0, 0.2459, 0], ["Ta", "8l", 0, 0.2521, 0.3318], ["Cr", "2b", 0, 0.5, 0.5], ["Cr", "4i", 0, 0, 0.1661], ["Cr", "4j", 0.5, 0, 0.3323], ["Ru", "2c", 0.5, 0.5, 0]], "relaxed_in": "r²SCAN", "starting_structure": "a guess, made by putting other elements into a known structure and scaling its cell"}, "values": {"sites": {"Ta1": {"Vzz_1e21_V_per_m2": 1.89, "asymmetry": 0.74, "isotope": "181Ta", "quadrupole_coupling_size_MHz": 145, "highest_NQR_line_MHz": 29.2}, "Ta2": {"Vzz_1e21_V_per_m2": -1.83, "asymmetry": 0.24, "isotope": "181Ta", "quadrupole_coupling_size_MHz": 140, "highest_NQR_line_MHz": 29.9}, "Cr1": {"Vzz_1e21_V_per_m2": 1.88, "asymmetry": 0.15, "Vzz_axis": "along b", "isotope": "53Cr", "quadrupole_coupling_size_MHz": 6.82, "highest_NQR_line_MHz": 3.42}, "Cr2": {"Vzz_1e21_V_per_m2": -0.13, "asymmetry": 0.48, "Vzz_axis": "along b", "isotope": "53Cr", "quadrupole_coupling_size_MHz": 0.47, "highest_NQR_line_MHz": 0.244}, "Cr3": {"Vzz_1e21_V_per_m2": -1.04, "asymmetry": 0.1, "Vzz_axis": "along b", "isotope": "53Cr", "quadrupole_coupling_size_MHz": 3.76, "highest_NQR_line_MHz": 1.88}, "Ru": {"Vzz_1e21_V_per_m2": -0.41, "asymmetry": 0.58, "isotope": "101Ru", "quadrupole_coupling_size_MHz": 4.61, "highest_NQR_line_MHz": 1.31}}}, "ground_state": {"method": "r²SCAN", "program": "dft", "energy_above_hull_meV_per_atom": 63, "magnetic_order": "ferromagnetic"}, "notes_on_the_results": {"notes": ["At Cr2, a coarser mesh of k-points changes the gradient by 18%.", "By Löwdin's projections, Cr1's d orbitals hold 5.29 electrons, and dxy + dx²−y² − (dxz + dyz)/2 − dz² is −0.04, with z along the axis of Vzz; Cr2's d orbitals hold 5.26 electrons, and dxy + dx²−y² − (dxz + dyz)/2 − dz² is −0.01, with z along the axis of Vzz; Cr3's d orbitals hold 5.29 electrons, and dxy + dx²−y² − (dxz + dyz)/2 − dz² is +0.02, with z along the axis of Vzz. These counts move charge from anions to cations, so they compare only between sites with like neighbours, and to about 0.03 electron. A positive imbalance makes Vzz more positive, but uneven p orbitals, which aren't counted, often outweigh it.", "At Ta1, Ta2 and Ru, a coarser mesh of k-points may change the gradient by up to a quarter, or by 0.04 × 10²¹ V/m² where it is small."]}, "run_times": {"this_property": ["r²SCAN single point with electric field gradients, 2 runs (12 atoms, spin-polarised): 44 s (480 k-points) and 95 s (1,080 k-points) on 16 vCPUs (AMD EPYC).", "r²SCAN single point (12 atoms, 576 k-points, spin-polarised): 51 s on 16 vCPUs (AMD EPYC).", "Together these used 51 vCPU-minutes."]}}